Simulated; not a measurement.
{"formula": "Ni3V(PO4)4", "space_group": "Pm", "property": "magnetic ground state among collinear orders", "method": {"name": "r²SCAN+U (U = 2.4 eV on Ni and 1 eV on V)", "program": "dft", "known_error": "On oxides and halides with a U in our tests, it told rightly whether a magnet has a net moment or is an antiferromagnet in 158 of 184, missed measured ordered moments by 0.3 μB on average, and gave an order to 10 of 11 that really have none. Its competing phases and elements may have used any of our builds. Put on one zero, their energies agreed within 0.13 meV per atom in nine of ten, but about one magnetic run in fifty ended in another state."}, "notes": ["The moments are spins alone, and a site's is that within a sphere whose radius is about 0.4 of its atom's shortest bond.", "A label such as Ni1 counts that element's sites, in the structure's order.", "The polarisation is averaged over about 0.1 eV."], "caution": "Some of these results are doubtful; see the notes after them.", "structure": {"cell": {"a": 4.746, "b": 5.693, "c": 9.744, "beta": 91.34}, "sites": [["Ni", "1a", 0, 0, 0], ["Ni", "1a", 0.399, 0, 0.4977], ["Ni", "1b", 0.5034, 0.5, 0.0396], ["V", "1b", 0.9055, 0.5, 0.5465], ["P", "1a", 0.5655, 0, 0.1773], ["P", "1a", 0.8758, 0, 0.6845], ["P", "1b", 0.0462, 0.5, 0.8678], ["P", "1b", 0.319, 0.5, 0.3633], ["O", "1a", 0.1876, 0, 0.6663], ["O", "1a", 0.2452, 0, 0.1585], ["O", "1a", 0.6182, 0, 0.3321], ["O", "1a", 0.7747, 0, 0.8283], ["O", "1b", 0.0997, 0.5, 0.7038], ["O", "1b", 0.2805, 0.5, 0.2134], ["O", "1b", 0.632, 0.5, 0.4106], ["O", "1b", 0.7338, 0.5, 0.8743], ["O", "2c", 0.1637, 0.2977, 0.442], ["O", "2c", 0.2051, 0.2894, 0.9314], ["O", "2c", 0.7132, 0.2102, 0.1061], ["O", "2c", 0.7327, 0.2139, 0.6007]], "relaxed_in": "r²SCAN+U (U = 2.4 eV on Ni and 1 eV on V)", "starting_structure": "a calculated one from the Alexandria database"}, "values": {"magnetic_order": "ferromagnetic", "kind_of_order_is_decided_in_this_method": false, "net_moment_μB_per_formula_unit": 5.0, "magnetisation_T": 0.22, "site_moments_μB": {"Ni1": 1.46, "Ni2": 1.69, "Ni3": 1.63, "V": 0.11, "O2": -0.11, "O3": -0.06}, "spin_polarisation_at_fermi_level_percent": 100, "whole_band_gap_of_the_insulating_spin_eV": 1.07, "list_of_orders": [{"order": "parallel spins", "energy_meV_per_magnetic_atom": 0}, {"order": "spins opposed in none of the Ni1–Ni3 pairs at 3.73 Å, all of the Ni1–Ni2 pairs at 5.17 Å and all at 5.29 Å", "energy_meV_per_magnetic_atom": 3.4}, {"order": "spins opposed in half of the Ni1–Ni3 pairs at 3.73 Å, none of the Ni1–Ni2 pairs at 5.17 Å and all at 5.29 Å", "energy_meV_per_magnetic_atom": 12.4}, {"order": "spins opposed in all of the Ni1–Ni3 pairs at 3.73 Å, none of the Ni1–Ni2 pairs at 5.17 Å and none at 5.29 Å", "energy_meV_per_magnetic_atom": 42}]}, "ground_state": {"method": "r²SCAN+U", "program": "dft", "energy_above_hull_meV_per_atom": 107}, "notes_on_the_results": {"notes": ["By their coarse meshes of k-points, the list's energies can be several meV off.", "The magnetic order is undecided, since the lowest states are too close to rank with confidence. The values are for one of them.", "This is the lowest state found from 16 collinear starts. The list's distances and energies, per Ni, are from rougher runs with fewer k-points, on the structure relaxed from parallel spins. The list leaves out further states, from +15.7 up.", "The electrons with a U may settle in several states, and this is the lowest that a search found in this cell.", "It is a half-metal, with its gap in the minority spin.", "The crystal comes out as a metal with its U, which suits insulators: a U favours moments, and an order of charges or orbitals that would open a gap can be missed."]}}